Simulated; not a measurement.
{"formula": "C5H9Br4FeN2", "space_group": "P2_1", "property": "refractive index and optical absorption", "method": {"name": "r²SCAN+rVV10 by independent particles, moved to HSE06's gap, without excitons, local fields, phonons or spin–orbit coupling", "program": "dft", "known_error": "We have no test on magnets, and in our tests on 54 other crystals with direct gaps over 1.2 eV, it missed the refractive index measured below the gap by 3% on average."}, "notes": ["In a magnet one shift for all transitions is crude, and those within an ion's own shell, which colour many such crystals, are missing.", "The onsets share the error of HSE06's gap. In our tests on 44 magnetic insulators of 3d metals, HSE06 missed the measured gap, mostly an edge of absorption, by 0.7 eV on average, and was usually too wide.", "Coordinates of k are in the reciprocal axes of the conventional cell.", "The remaining notes are on the crystal's structure and ground state.", "Without a U, the gap in r²SCAN+rVV10 of a compound with moments on an open d shell can be several times too narrow.", "r²SCAN+rVV10 can choose the wrong magnetic order, or give one to a crystal that really has none."], "caution": "The crystal's structure or ground state is in some doubt; see the notes after the results.", "values": {"refractive_index_at_long_wavelengths": 1.79, "electronic_permittivity": 3.19, "refractive_index_at_589_nm": 1.86, "refractive_index_at_589_nm_by_polarisation": {"at 30° from a": 1.84, "along b": 1.85, "at 30° from c": 1.88}, "birefringence_at_long_wavelengths": 0.035, "birefringence_at_589_nm": 0.037, "abbe_number": 12, "onset_of_direct_absorption_at_1_per_μm_eV": 3.15, "onset_above_band_gap_eV": 0.03, "onset_of_direct_absorption_at_10_per_μm_eV": 3.42, "direct_absorption_at_589_nm_per_μm": 0, "efficiency_of_an_ideal_solar_cell_0.5_μm_thick_by_direct_absorption_percent": 3.1}, "structure": {"cell": {"a": 6.685, "b": 14.053, "c": 6.478, "beta": 90.02}, "sites": [["N", "2a", 0.1226, 0, 0.4085], ["N", "2a", 0.0865, 0.6, 0.4586], ["H", "2a", 0.0289, 0.4751, 0.8778], ["H", "2a", 0.1735, 0.7381, 0.3857], ["H", "2a", 0.1766, 0.059, 0.7101], ["H", "2a", 0.0958, 0.6675, 0.1728], ["H", "2a", 0.3233, 0.8979, 0.5169], ["H", "2a", 0.2743, 0.8955, 0.2459], ["H", "2a", 0.2958, 0.6058, 0.7101], ["H", "2a", 0.3332, 0.6465, 0.2886], ["H", "2a", 0.4294, 0.9854, 0.3509], ["Fe", "2a", 0.2396, 0.3068, 0.2306], ["C", "2a", 0.0276, 0.5128, 0.7332], ["C", "2a", 0.0844, 0.0535, 0.574], ["C", "2a", 0.1594, 0.5757, 0.6499], ["C", "2a", 0.1788, 0.6673, 0.3171], ["C", "2a", 0.2992, 0.9408, 0.3795], ["Br", "2a", 0.1021, 0.8186, 0.8505], ["Br", "2a", 0.2788, 0.2943, 0.5873], ["Br", "2a", 0.3992, 0.4463, 0.1186], ["Br", "2a", 0.369, 0.168, 0.0786]], "relaxed_in": "r²SCAN+rVV10", "starting_structure": "one from the Crystallography Open Database, whose cell is measured, but whose atoms' places may be assumed or poorly refined"}, "ground_state": {"method": "r²SCAN+rVV10", "program": "dft", "energy_above_hull_meV_per_atom": 167, "magnetic_order": "antiferromagnetic"}, "notes_on_the_results": {"notes": ["Every transition is moved up by 1.15 eV, which makes the least direct gap 3.12 eV, as in HSE06. That is also its band gap.", "The transition across r²SCAN+rVV10's least direct gap, at the zone-boundary point k = (0.5, 0, 0), is forbidden or nearly so: its Kane energy 2|p|²/m is under 0.01 eV. No transition at that point up to 3.0 eV higher has a mean Kane energy of 1 eV.", "Some polarisation reaches 1 per μm at 3.14 eV, and at 3.28 eV all of them do, a spread of 0.14 eV. The first polarisation lies at 20° from c and the last at 24° from a, 86° apart.", "Up to 10 eV, the mean ε₂, smoothed by 0.1 eV, has 5 peaks, of which the lowest in energy and the most prominent are 2.2 at 3.7 eV, 1.4 at 5.8 eV, 2.5 at 6.6 eV and 2.7 at 7.5 eV.", "Sunlight (AM1.5G) offers 1.3 mA/cm² above the band gap of 3.12 eV, of which a film 500 nm thick on a mirror, with no reflection at its front, absorbs 1.2. With only the radiative loss of a perfect absorber with that gap, a film's efficiency would be 3.1%.", "The remaining notes are on the crystal's structure and ground state.", "The crystal's relaxation moved far from the starting structure.", "Its volume ends 7% smaller than in the measured structure from which it began. The calculation leaves out thermal and zero-point expansion."]}, "run_times": {"this_property": ["HSE06 single point with band energies (42 atoms, 12 k-points, bands at 8 k-points, spin-polarised): 39 s on 32 vCPUs (AMD EPYC).", "r²SCAN+rVV10 single point with independent-particle optics (42 atoms, 64 k-points, 221 bands, k·p interpolation between the k-points, spin-polarised): 11 min on 16 vCPUs (Intel Xeon).", "r²SCAN+rVV10 single point with independent-particle optics (42 atoms, 64 k-points, 1 k-point for the optics, 70 empty bands, spin-polarised): 93 s on 16 vCPUs (AMD EPYC).", "Together these used 3.8 vCPU-hours."]}}